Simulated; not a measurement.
{"formula": "MgGeO3", "space_group": "Pmma", "property": "Bader charges", "method": {"name": "r²SCAN, with Bader's analysis of the density", "program": "our DFT code", "known_error": "In our tests on over 100 crystals, our DFT code's and VASP's mean charges of an element differed by 0.01 e in the median, and by about 0.3 e at most, in perchlorates, where our DFT code's match a calculation with all the electrons."}, "notes": ["Sites are numbered by element in the order of the structure's list, and are given only where an element's atoms differ by 0.05 e or more.", "A Bader charge is not an oxidation state: in a salt it's usually smaller, and in an alloy it also counts how the atoms share the space.", "Our own script averages the atoms' charges, and gives any maximum of the density on a bond between two like atoms of a non-metal or metalloid to those atoms.", "The remaining notes are on the crystal's structure and ground state.", "The gap in r²SCAN is typically 20 to 30% too narrow, by our tests."], "caution": "The crystal's structure or ground state is in some doubt; see the notes after the results.", "structure": {"cell": {"a": 8.164, "b": 2.983, "c": 4.701}, "sites": [["Mg", "2a", 0, 0, 0], ["Ge", "2f", 0.25, 0.5, 0.4588], ["O", "2e", 0.25, 0, 0.6823], ["O", "4j", 0.0823, 0.5, 0.2365]], "relaxed_in": "r²SCAN", "starting_structure": "a calculated one from the Open Quantum Materials Database"}, "values": {"mean_charges_e": {"Mg": 1.77, "Ge": 2.45, "O": -1.41}, "charges_of_unlike_sites_e": {"O1": -1.33, "O2": -1.45}, "mean_basin_volumes_Å3": {"Mg": 4.9, "Ge": 7.6, "O": 14.9}}, "ground_state": {"method": "r²SCAN", "program": "our DFT code", "energy_above_hull_meV_per_atom": 81, "magnetic_order": "none"}, "notes_on_the_results": {"notes": ["The remaining notes are on the crystal's structure and ground state.", "The crystal lies 81 meV per atom above another structure of this formula, a measured one (COD 9000963) in space group C2/c."]}, "run_times": {"this_property": ["Our DFT code, r²SCAN single point with Bader charges (10 atoms, 324 k-points): 14 s on 4 vCPUs (AMD EPYC)."]}}